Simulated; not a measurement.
{"formula": "AgBi2Se3Cl", "space_group": "P2_1/m", "property": "point defect", "of": {"defect": "Bi vacancy", "site": ["Bi", "2e", 0.1912, 0.25, 0.9329]}, "method": {"name": "HSE06 supercell at one k-point, with the atoms held where r²SCAN+rVV10 left them after a search in PBEsol, and corrected for its size", "program": "VASP 6.6.1, with our DFT code for the band gap and the permittivities, and pydefect 0.10.1 for the correction"}, "notes": ["Charges from +3 to −3 were calculated, in a supercell of 56 atoms whose images lie 11.5 Å apart. There, at one mean-value k-point, away from Γ, VASP relaxed 47 defect structures with PBEsol, and then, with r²SCAN+rVV10, the best at each charge that the defect held. A relaxation stops, often at its first step in the second functional, once it is predicted to gain under 4 meV more in the first or 8 meV in the second, and that gain is counted. One that runs out of steps may have up to 50 meV left. The size correction (after Kumagai and Oba) uses a static permittivity of 21 to 115 by axis. Of two sites it is on the one that is lowest at a charge of −3, by 0.09 eV in PBEsol. Its other charges were started only there, and on another site its levels may differ.", "Only the nearest neighbours are listed, so longer bonds may be left out.", "The remaining notes are on the crystal's structure and ground state.", "r²SCAN+rVV10 puts Cu's and Ag's filled d levels too high, so such a compound's gap is typically 0.6 to 1.1 eV too narrow, and can close.", "With spin–orbit coupling a gap in r²SCAN+rVV10 is usually too narrow, so it needn't be nearer the real one than the gap without."], "caution": "Some of these results are doubtful; see the notes after them.", "values": {"host_band_gap_eV": 1.1, "stable_charges": [1, -3], "transition_levels": [{"charges": "+1/-3", "above_valence_band_eV": 0.5, "below_conduction_band_eV": 0.6}]}, "structure": {"cell": {"a": 8.025, "b": 4.105, "c": 11.145, "beta": 104.13}, "sites": [["Ag", "2e", 0.0488, 0.25, 0.4136], ["Bi", "2e", 0.1912, 0.25, 0.9329], ["Bi", "2e", 0.5334, 0.25, 0.3425], ["Se", "2e", 0.0458, 0.25, 0.151], ["Se", "2e", 0.2024, 0.25, 0.6649], ["Se", "2e", 0.69, 0.25, 0.5884], ["Cl", "2e", 0.5948, 0.25, 0.9021]], "relaxed_in": "r²SCAN+rVV10", "starting_structure": "a measured one from the Crystallography Open Database"}, "ground_state": {"method": "r²SCAN+rVV10", "program": "our DFT code", "energy_above_hull_meV_per_atom": 0, "magnetic_order": "none"}, "notes_on_the_results": {"notes": ["VASP then ran HSE06 on four of the defect's structures and on the perfect cell, with the atoms held. Those are the states that were stable in r²SCAN or might become so, and the hybrid hasn't tested any other charge. The valence-band top is the perfect cell's highest level, moved by r²SCAN's step from its k-point to the true top, and the gap of 1.1 eV is HSE06's by our DFT code. These values leave out spin–orbit coupling, which narrows the ground state's gap by 0.23 eV.", "As the Fermi level rises through the gap, the defect's charge goes from +1 to −3. (+1/−3) lies 0.50 eV above the valence-band top and 0.60 eV below the conduction-band bottom. It takes more than one electron at once (negative U), and there the charge 0 lies 0.60 eV higher by a hydrogen-like estimate, −1 lies 0.14 eV higher and −2 lies 0.48 eV higher by a hydrogen-like estimate.", "Counting from the valence-band top, the study from r²SCAN+rVV10's energies, in the same gap, has (+1/−3) at 0.42 eV.", "At a charge of −3, its 4 nearest Se (at first 2.80 to 3.01 Å away) move by up to 0.1 Å outwards and 0.1 Å inwards, and its 3 nearest Cl (at first 3.00 to 3.34 Å away) move about 0.1 Å outwards. At a charge of +1, one Se atom nearby moves 2.5 Å, into the empty site, and then has 2 Se at 2.36 to 2.48 Å.", "At a charge of +1 at least one starting structure didn't settle, or rearranged the whole cell, and is left out. At a charge of −1 or above, the vacancy's holes can bond the anions around it in many ways. So further starting structures brought those anions together, or moved one towards the empty site. The most promising new structures, if any, were also relaxed in r²SCAN+rVV10, and count where it finds them clearly lower. A still lower one isn't ruled out."], "on_the_method": {"known_error": "This sort of defect wasn't checked systematically, but donors' levels deeper than 0.1 eV were 0.3 eV from measured ones on average, and anion vacancies' 0.5 eV."}}, "run_times": {"this_property": ["Our DFT code, r²SCAN single point (14 atoms, 30 k-points): 15 s on 4 vCPUs (AMD EPYC).", "Our DFT code, r²SCAN single point (14 atoms, 120 k-points): 10 s on 16 vCPUs (AMD EPYC).", "Our DFT code, r²SCAN single point with band energies, 2 runs (14 atoms, 70 k-points): 16 s (bands at 79 k-points) and 20 s (bands at 134 k-points) on 16 vCPUs (AMD EPYC).", "Our DFT code, r²SCAN single point with band energies, 3 runs (14 atoms, 70 k-points): from 20 s (bands at 5 k-points) to 22 s (bands at 10 k-points) on 4 vCPUs (AMD EPYC), summing to 63 s.", "Our DFT code, HSE06 single point with band energies (14 atoms, 48 k-points, bands at 6 k-points): 5.1 min on 16 vCPUs (AMD EPYC).", "Our DFT code, HSE06 single point (14 atoms, 48 k-points): 3.6 min on 16 vCPUs (AMD EPYC).", "Our DFT code, r²SCAN single point with band energies (14 atoms, 70 k-points, bands at 4 k-points): 19 s on 4 vCPUs (AMD EPYC).", "Our DFT code, r²SCAN DFPT Γ-point phonons, permittivity and Born charges with their ground state (14 atoms, 70 k-points, 270-point k-mesh for the density and further k-points of its own for the field's response): 5.3 min on 16 vCPUs (AMD EPYC).", "Our DFT code, r²SCAN DFPT Γ-point phonons with their ground state (14 atoms, 240 k-points): 2.6 min on 16 vCPUs (AMD EPYC).", "pydefect, finite-size charge corrections, 51 runs: 2 to 4 s each on 4 vCPUs, summing to 1.9 min.", "Its runs, timed or not, include those on the perfect crystal, and the semilocal search for the defect's structures."]}}